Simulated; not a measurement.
{"material": "amorphous Ge₄₆As₁₈Se₃₆", "nominal_atomic_percent": {"As": 18.0, "Ge": 46.0, "Se": 36.0}, "how_its_cells_were_made": "A learned potential (a NEP) cooled 6 melts of about 100 atoms (starting temperature 1200 K) at 0.7 K/ps, under 0.3 GPa, and another, PET-MAD, annealed them. VASP, in r²SCAN+rVV10 without spin, then relaxed each glass's atoms and volume at 0 K. The melts were cooled under a load, which was chosen to bring six trial glasses near their measured densities. So fast a quench leaves more disorder than a real glass has, and the composition may really crystallise or unmix.", "cell": "Number 1 of 6. One cell's values scatter about the glass's.", "atoms_in_the_cell": {"As": 18, "Ge": 46, "Se": 36}, "structure": {"method": "A learned potential's quench, last relaxed in r²SCAN+rVV10 by our DFT code.", "cubic_cell_side_angstrom": 13.863, "positions_angstrom": {"As": [[12.24, 7.95, 0.36], [1.56, 13.61, 6.77], [8.59, 3.13, 11.09], [5.1, 6.99, 12.58], [0.73, 1.4, 1.17], [7.65, 3.23, 5.56], [1.93, 8.01, 12.17], [2.07, 6.84, 0.5], [11.36, 12.8, 0.68], [0.43, 0.33, 3.34], [8.48, 10.47, 7.64], [13.65, 6.13, 1.06], [2.56, 10.36, 12.55], [9.94, 10.51, 3.75], [6.34, 10.92, 11.12], [5.57, 8.72, 0.45], [1.91, 8.57, 2.24], [4.67, 12.61, 11.73]], "Ge": [[6.41, 0.27, 10.85], [6.57, 3.94, 3.44], [12.84, 4.58, 13.13], [4.94, 0.51, 4.95], [3.44, 9.95, 0.91], [5.69, 2.13, 6.63], [13.25, 8.62, 5.1], [5.36, 12.97, 0.3], [8.49, 1.62, 1.8], [3.34, 12.37, 5.38], [12.47, 2.69, 0.92], [10.62, 6.62, 10.77], [13.37, 8.41, 12.08], [3.86, 3.72, 7.26], [7.22, 10.3, 13.3], [9.34, 8.77, 10.76], [5.36, 4.11, 9.53], [4.78, 9.37, 7.17], [5.35, 8.71, 10.77], [11.72, 0.83, 9.91], [12.8, 1.92, 4.48], [6.8, 0.8, 8.43], [12.21, 12.88, 2.99], [2.8, 6.76, 6.11], [12.45, 10.46, 3.52], [13.52, 5.45, 5.97], [7.01, 9.29, 5.87], [10.52, 1.22, 0.4], [6.22, 2.6, 11.39], [13.57, 13.49, 13.65], [7.52, 5.49, 10.13], [13.64, 9.64, 1.47], [7.22, 12.56, 7.14], [8.59, 1.23, 4.29], [0.46, 11.18, 13.52], [9.62, 8.09, 4.03], [6.12, 1.34, 0.97], [0.15, 3.95, 10.94], [10.4, 10.79, 6.14], [1.77, 12.89, 10.01], [10.91, 0.32, 4.71], [6.46, 7.68, 2.48], [10.03, 1.23, 11.82], [13.81, 0.39, 11.31], [2.06, 4.25, 9.19], [2.26, 3.1, 5.23]], "Se": [[7.43, 12.01, 1.0], [11.89, 9.19, 7.03], [8.67, 2.28, 8.76], [8.18, 7.2, 5.72], [9.64, 5.71, 8.85], [3.68, 12.16, 1.81], [11.13, 13.02, 6.75], [4.81, 11.88, 7.45], [12.12, 3.71, 3.09], [10.56, 5.35, 12.82], [5.18, 3.03, 13.48], [12.19, 3.19, 9.61], [8.3, 3.99, 1.83], [4.84, 2.07, 2.96], [2.87, 9.1, 5.72], [9.33, 9.38, 13.07], [0.86, 11.73, 8.07], [7.27, 7.98, 9.5], [5.1, 5.76, 2.91], [1.22, 6.33, 7.86], [1.72, 5.46, 4.37], [6.0, 9.65, 3.69], [12.97, 10.7, 11.57], [12.84, 7.09, 10.17], [11.71, 7.08, 3.82], [8.71, 7.34, 1.96], [3.61, 5.14, 10.81], [7.32, 6.09, 12.58], [8.53, 13.22, 11.42], [0.05, 2.87, 6.43], [4.89, 5.86, 6.62], [1.48, 2.14, 11.82], [2.53, 0.94, 8.62], [3.62, 8.76, 9.18], [7.12, 13.14, 4.66], [10.16, 10.62, 9.63]]}}, "density": {"method": "The volume that VASP's r²SCAN+rVV10 gave after the learned potential's quench.", "known_error": "It was about 4% under the measured density in 32 chalcogenide glasses and films.", "g_per_cm3": 4.69}, "thermal_conductivity": {"method": "Calculated by the harmonic theory of Allen and Feldman, in r²SCAN+rVV10 without spin, by our plane-wave PAW DFT code. That relaxed the cell's atoms again at its volume, to 0.003 eV/Å, and found its force constants by perturbation theory, at 300 eV and Γ. They were interpolated to 4×4×4 wavevectors. The long-ranged forces of the Born charges are left out in this cell, where the filled and empty levels at that k-point, which may be a defect's, lie within 0.5 eV, and the levels there are smeared by 0.05 eV. A mode's diffusivity sums its couplings to the others by the heat flux, and we gave that sum's delta function a Gaussian's standard deviation of 0.48 meV, which is four spacings of the lower half of the modes. The modes have Bose–Einstein statistics, and the structure is frozen at every temperature. Anharmonicity, the long free paths of sound waves, any electrons' heat and a film's interfaces are left out.", "known_error": "It usually reads low, and it failed its check on changes. For about 35 chalcogenide glasses and films at room temperature, it gave a median of about 0.75 of the measured value, and 0.6 to 1.15 for eight in ten. Most bulk selenides read about 0.7, as did Ge₂Sb₂Te₅, the best-measured film, while one laboratory's films and two Te-rich glasses mostly read high. It followed the changes among bulk Ge–Ga–Se glasses, but among like tellurides it did worse than assuming none. Other temperatures are unchecked, and many such glasses soften or crystallise below 600 K.", "at_300_k_w_per_m_k": 0.188, "along_x_y_and_z_at_300_k_w_per_m_k": [0.175, 0.205, 0.183], "by_temperature_w_per_m_k": {"100 K": 0.165, "150 K": 0.178, "200 K": 0.183, "250 K": 0.186, "300 K": 0.188, "400 K": 0.189, "500 K": 0.19, "600 K": 0.191}}, "run_times": ["r²SCAN+rVV10 relaxation, perturbation theory and Allen–Feldman sums in our DFT code (100 atoms): 1,004 s on 16 vCPUs (AMD EPYC)."]}